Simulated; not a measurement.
{"formula": "Ba3CdTa2O9", "space_group": "P-3m1", "property": "point defect", "of": {"defect": "N on O's site", "site": ["O", "3e", 0.5, 0, 0]}, "method": {"name": "r²SCAN supercell at one k-point, searched from several starting structures in PBEsol, relaxed in VASP, given its energies by single points in our DFT code, corrected for its size, and set against HSE06's band edges", "program": "VASP 6.6.1 for the supercells' structures, with our DFT code for their energies, our DFT code for the band edges and the permittivity, and pydefect 0.10.1 for the correction", "known_error": "Twenty-four acceptors' levels were 0.26 eV from measured ones on average, and mostly too deep; formation energies were 0.5 eV off for Schottky and Frenkel pairs, nearly all in halides, and a like calculation of neutral oxygen vacancies was 0.8 eV off. All those tests but the oxygen vacancies' had VASP's energies for the supercells, and not our DFT code's. The cells weren't relaxed again in our DFT code, which would usually change the energies only slightly. A capture's relaxation and emission peak are more sensitive to that."}, "notes": ["No charge more positive than +3 was calculated, though it may reach one, so a level may be missing, and the formation energy too high. Only the nearest neighbours are listed, so longer bonds may be left out. In such a compound of Ta, HSE06's gap may be too wide as well as too narrow, and the levels' depths err with it. The edges' error also passes into the formation energies of charged states, and of those with a shallow or localised carrier.", "The remaining notes are on the crystal's structure and ground state.", "In a wide-gap oxide of Ti, V, Nb, Ta, Mo or W, the gap in r²SCAN is typically 0 to 15% below the measured edge of absorption, by our tests.", "With spin–orbit coupling a gap in r²SCAN is usually too narrow, so it needn't be nearer the real one than the gap without."], "structure": {"cell": {"a": 5.885, "c": 7.273}, "sites": [["Ba", "1a", 0, 0, 0], ["Ba", "2d", "1/3", "2/3", 0.3369], ["Cd", "1b", 0, 0, 0.5], ["Ta", "2d", "1/3", "2/3", 0.832], ["O", "3e", 0.5, 0, 0], ["O", "6i", 0.1767, 0.8233, 0.6864]], "relaxed_in": "r²SCAN", "starting_structure": "a calculated one from the Materials Project"}, "values": {"host_band_gap_eV": 5.09, "stable_charges": null, "transition_levels": [{"charges": "+3/+2", "above_valence_band_eV": null, "below_conduction_band_eV": null}, {"charges": "+2/0", "above_valence_band_eV": null, "below_conduction_band_eV": null}, {"charges": "0/-1", "above_valence_band_eV": null, "below_conduction_band_eV": null}], "formation_energy_with_fermi_level_at_valence_band_top_eV": {"+3": null, "+2": null, "+1": null, "0": 2.98, "-1": 4.92}, "formation_energy_with_fermi_level_in_mid_gap_eV": 2.37, "growth_for_these_energies": {"favours_the_defect": "most", "chemical_potentials_from_elements_at_0_K_eV": {"N": -1.03, "O": -3.25}, "in_equilibrium_with": ["elemental Cd", "N₂ gas at 1000 K and 1 bar", "solid Ba₄Ta₂O₉ from the Materials Project", "solid Ba₅Ta₄O₁₅ from the Materials Project"]}, "unpaired_electrons": {"+3": null, "+2": null, "0": 1, "-1": 0}, "capture_of_a_carrier": {"charge_before": 0, "captures": "electron", "zero_phonon_line_eV": 3.16, "relaxation_energy_eV": null, "mean_phonon_energy_meV": null, "huang_rhys_factor": null, "classical_barrier_to_nonradiative_capture_eV": null, "emission_peak_if_radiative_eV": null, "emission_width_at_300_K_eV": null}}, "ground_state": {"method": "r²SCAN", "program": "our DFT code", "energy_above_hull_meV_per_atom": 0, "magnetic_order": "none"}, "notes_on_the_results": {"notes": ["Charges from +3 to −1 were calculated, in a supercell of 90 atoms whose images lie 10.2 Å apart. There, at one mean-value k-point, away from Γ, VASP relaxed 16 defect structures with PBEsol, and then, with r²SCAN, the best at each charge that the defect held. A relaxation stops, often at its first step in the second functional, once it is predicted to gain under 4 meV more in the first or 8 meV in the second, and that gain is counted. One that runs out of steps may have up to 50 meV left. The size correction (after Kumagai and Oba) uses a static permittivity of 32 to 52 by axis. Of two sites it is on the one that is lowest at a charge of −1, by 0.06 eV in PBEsol. Its other charges were started only there, and on another site its levels may differ.", "Aligned by the mean electrostatic potential, HSE06's valence-band top lies 0.74 eV below r²SCAN's, and its conduction-band bottom 0.28 eV above r²SCAN's, whose gap is 4.07 eV with the supercell's settings. These values leave out spin–orbit coupling, which narrows the ground state's gap by 0.14 eV. Unless it is said below, a deep level stays put while those edges move, so its depth changes by that edge's shift.", "The formation energies and levels are from single points in our DFT code with r²SCAN, at the same k-point, on the structures that VASP relaxed: the perfect cell's and the defect's at charges of +3, +2, +1, 0 and −1. The elements' energies are our DFT code's too, as the chemical potentials are. The structures, the spins, the orbitals that decide which states count and the relaxation that follows a capture are VASP's. So are r²SCAN's own gap and band edges above.", "A charge between +2 and 0 may be stable too.", "At a charge of −1, it has 2 Ta at 2.02 Å and 4 Ba at 2.88 to 3.04 Å, where O had 2 Ta at 2.09 Å and 4 Ba at 2.94 to 2.98 Å. At a charge of 0, with one unpaired electron and 64% of the atoms' spin on one N, it has 2 Ta at 2.14 Å and 4 Ba at 2.90 to 3.05 Å, where O had 2 Ta at 2.09 Å and 4 Ba at 2.94 to 2.98 Å. At a charge of +2, with one unpaired electron and 57% of the atoms' spin on one N, it has 1 O at 1.38 Å, 2 Ta at 2.20 to 2.27 Å and 4 Ba at 3.04 to 3.17 Å, where O had 2 Ta at 2.09 Å and 4 Ba at 2.94 to 2.98 Å, and one O atom has moved 1.4 Å towards the defect's site. At a charge of +3, it has 2 O at 1.46 Å, 2 Ta at 2.24 Å and 1 Ba at 3.02 Å, where O had 2 Ta at 2.09 Å and 4 Ba at 2.94 to 2.98 Å (of which 3 Ba are now 3.15 to 3.23 Å away), and 2 O atoms have moved 1.4 to 1.5 Å towards the defect's site.", "At a charge of 0 the defect can capture an electron from the conduction-band bottom, which frees 3.16 eV. The energy that the atoms then give to phonons is too sensitive to the small forces that were left on the initial structure, so it isn't given, and nor is what follows from it. Any error in HSE06's gap passes into these energies.", "N₂ and O₂ are taken as no richer than at 1000 K and 1 bar, and all else is at 0 K. With the Fermi level near enough to the valence-band top, or less than 0.18 eV below the conduction-band bottom, its energy is below zero, so it would form until it had pushed the Fermi level back.", "With two or more holes, this defect may have a lower structure than the search found, since the atoms around it can then bond or move in more ways than were tried. So the values that this is likeliest to change aren't given, and the others are for the structures that were found."]}, "run_times": {"this_property": ["Our DFT code, r²SCAN single point (15 atoms, 4×4×4 k-mesh): 4 s on 4 vCPUs (AMD EPYC 9R45).", "Our DFT code, HSE06 single point with band energies (15 atoms, 36 k-points, bands at 3 k-points): 76 s on 16 vCPUs (Intel Xeon).", "Our DFT code, r²SCAN single point with band energies (15 atoms, 100 k-points, bands at 4 k-points): 16 s on 4 vCPUs (Intel Xeon).", "Our DFT code, r²SCAN DFPT Γ-point phonons, permittivity and Born charges with their ground state (15 atoms, 4×4×4 k-mesh, further k-points of its own for the field's response): 34 s on 16 vCPUs (AMD EPYC).", "pydefect, finite-size charge corrections, 19 runs: 1 to 4 s each on 4 vCPUs, summing to 44 s.", "Our DFT code, r²SCAN single point, 6 runs (90 atoms, 1 k-point): from 57 s to 2.8 min (spin-polarised) on 4 vCPUs (Intel Xeon), summing to 11 min.", "Its runs, timed or not, include those on the perfect crystal, and any on an element, but not those behind its hull of competing phases."]}}